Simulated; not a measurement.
{"formula": "CsGe", "space_group": "I4_1/acd", "property": "electric field gradients and quadrupole couplings", "method": {"name": "r²SCAN", "program": "dft", "known_error": "In our tests on 74 crystals, 83 quadrupole couplings of various elements lay typically 10% from the measured ones, and within 25% four times in five, though small ones can be far off."}, "notes": ["The gradients are for atoms at rest. Vzz is the tensor's principal value of largest size. A coupling is the size of eQVzz/h, for the isotope's tabulated quadrupole moment Q (Stone, IAEA, INDC(NDS)-0833, 2021). A site's number counts its element's sites in the structure's order.", "The remaining notes are on the crystal's structure and ground state.", "A real form can lie above another if it is made at high pressure or temperature. DFT can also misrank two forms, as r²SCAN puts rutile above anatase, and hcp Co above bcc.", "The gap in r²SCAN is typically 20 to 30% too narrow, by our tests."], "caution": "The crystal's structure or ground state is in some doubt; see the notes after the results.", "values": {"sites": {"Cs1": {"Vzz_1e21_V_per_m2": -10.0, "asymmetry": 0.6, "Vzz_axis": "towards a neighbouring Ge", "isotope": "133Cs", "quadrupole_coupling_size_MHz": 0.831, "highest_NQR_line_MHz": 0.171}, "Cs2": {"Vzz_1e21_V_per_m2": 10.6, "asymmetry": 0.45, "Vzz_axis": "at right angles to c (towards a neighbouring Cs)", "isotope": "133Cs", "quadrupole_coupling_size_MHz": 0.876, "highest_NQR_line_MHz": 0.184}, "Ge": {"Vzz_1e21_V_per_m2": -2.1, "asymmetry": 0.37, "isotope": "73Ge", "quadrupole_coupling_size_MHz": 9.95, "highest_NQR_line_MHz": 1.64}}}, "structure": {"origin_choice": 2, "cell": {"a": 11.542, "c": 18.755}, "sites": [["Cs", "16e", 0.1422, 0, 0.25], ["Cs", "16f", 0.1199, 0.3699, 0.125], ["Ge", "32g", 0.0586, 0.1552, 0.4232]], "relaxed_in": "r²SCAN", "starting_structure": "a calculated one from the Materials Project"}, "ground_state": {"method": "r²SCAN", "program": "dft", "energy_above_hull_meV_per_atom": 12, "magnetic_order": "none"}, "notes_on_the_results": {"notes": ["The remaining notes are on the crystal's structure and ground state.", "The crystal lies 12 meV per atom above another structure of this formula, a measured one (COD 8102919) in space group P-43n."]}, "run_times": {"this_property": ["r²SCAN single point with electric field gradients (32 atoms, 32 k-points): 41 s on 16 vCPUs (Intel Xeon)."]}}